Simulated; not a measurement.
{"material": "amorphous Ba₀.₉Al₀.₁O₁.₀₅ on 3C-SiC", "family": "amorphous insulators on silicon, germanium and other cubic channels", "design": {"channel": "3C-SiC", "host": "Ba", "guest": "Al", "share": 0.1, "nitrogen": 0}, "what": "one cell of amorphous Ba₀.₉Al₀.₁O₁.₀₅", "formula": "Al4Ba40O46", "method": "Quenched from the melt with the learned potential PET-MAD, which also gave the vibrations, and relaxed with its cell in r²SCAN (our DFT code). The gap with vibrations is from one snapshot, so its difference from the gap at rest is noisy. A gap is at Γ. It passes over one filled level for every 20 anions, and up to as many empty ones that are spread over fewer than ten atoms. Our DFT code is version 0.2.0, and VASP is version 6.6.1, in our patched build r10. PET-MAD gives forces in two ways, as the gradient of its energy and by a quicker direct prediction, which needn't agree with it. This cell was quenched with the gradient, and the glasses in the method's own check against measurements with the direct forces. The optical permittivity is from r²SCAN in VASP.", "check_against_measurements": {"summary": "This method failed its check, against internal photoemission from one group on 12 channels and photoemission from seven groups on silicon. Between channels, a change in the insulator's conduction edge over the channel's valence edge was 0.68 eV off (root mean square), where 0.5 was allowed and predicting no change gives 0.70. A change of insulator was 0.69 eV off for electrons, against 0.64, and 0.87 for holes, against 0.92. Without silica, both were about twice as far off as predicting no change. Against internal photoemission, the conduction edges of insulators other than silica lay 0.5 eV too low on silicon, on average, and 0.5 eV too high on germanium. Barriers for holes were 0.7 eV too high on average, and Al₂O₃'s and HfO₂'s on silicon 0.9 to 2.3 eV too high. Nine of the alloy channels weren't compared, SiGe among them. The channel's gap, which the barrier for electrons subtracts, is unchecked, as are the density, the permittivity and the bonds.", "properties": {}}, "caveats": ["By our own rule, a cell is partly crystallised if its cations' strongest Bragg peak is over half a perfect crystal's. Glassy ones have 0.15 to 0.4 of it, and some lie between.", "The hybrid's gaps of these glasses can miss those of real films by about 2 eV either way. Silica's is 9.9 eV against a measured 8.9 (Afanas'ev and Stesmans, 2000)."], "quench_ps": 13.8, "partly_crystallised": false, "density_g_cm3": 5.093, "optical_permittivity_zz": 3.561, "gap_ev": {"r2scan": 2.35, "hse06": 3.198, "dielectric_dependent_pbe0": 4.161, "dielectric_dependent_pbe0_with_vibrations": 3.881}, "cations": {"Al": {"anions_around": 4.0, "median_bond_angstrom": 1.779}, "Ba": {"anions_around": 4.95, "median_bond_angstrom": 2.657}}, "largest_force_left_ev_angstrom": 0.043, "structure_from_learned_potential": {"lattice_angstrom": [[12.73, 0.0, 0.0], [0.0, 12.73, 0.0], [0.0, 0.0, 12.73]], "sites_fractional": [["Ba", 0.8453, 0.9733, 0.7508], ["O", 0.0573, 0.672, 0.2973], ["O", 0.1966, 0.0401, 0.3851], ["Al", 0.4696, 0.7815, 0.3343], ["Ba", 0.1846, 0.0435, 0.5777], ["O", 0.8319, 0.3328, 0.4143], ["Ba", 0.7585, 0.4435, 0.5643], ["O", 0.5334, 0.0401, 0.9548], ["Ba", 0.9868, 0.7649, 0.1323], ["O", 0.7186, 0.9091, 0.9282], ["Ba", 0.112, 0.5112, 0.9716], ["Ba", 0.9232, 0.7892, 0.5136], ["Ba", 0.8231, 0.0023, 0.323], ["O", 0.1887, 0.3007, 0.1904], ["Ba", 0.8926, 0.278, 0.8403], ["Ba", 0.3997, 0.0185, 0.362], ["O", 0.1637, 0.8803, 0.1161], ["Ba", 0.5271, 0.1773, 0.1872], ["Al", 0.1212, 0.8033, 0.6806], ["O", 0.3174, 0.4471, 0.4141], ["O", 0.8031, 0.9415, 0.535], ["Ba", 0.588, 0.7464, 0.858], ["O", 0.9735, 0.6573, 0.9746], ["O", 0.8508, 0.4762, 0.8441], ["Ba", 0.1653, 0.8256, 0.3508], ["O", 0.9902, 0.4634, 0.1499], ["O", 0.0717, 0.4134, 0.4222], ["Al", 0.6359, 0.0044, 0.8684], ["Ba", 0.2694, 0.2606, 0.3621], ["Ba", 0.4997, 0.4651, 0.3658], ["Ba", 0.1822, 0.4969, 0.2542], ["Ba", 0.6377, 0.8902, 0.1198], ["O", 0.2242, 0.8756, 0.7439], ["O", 0.6317, 0.5324, 0.9164], ["Ba", 0.1127, 0.9581, 0.9066], ["O", 0.5731, 0.5036, 0.5364], ["O", 0.2186, 0.2409, 0.5793], ["Ba", 0.2965, 0.6648, 0.8302], ["Ba", 0.7084, 0.6713, 0.2985], ["Ba", 0.484, 0.4826, 0.7177], ["O", 0.2861, 0.4705, 0.7514], ["O", 0.4553, 0.6869, 0.7093], ["O", 0.9589, 0.0721, 0.8827], ["Ba", 0.6295, 0.6903, 0.5741], ["O", 0.135, 0.8316, 0.5449], ["O", 0.4281, 0.2348, 0.7738], ["O", 0.7239, 0.6207, 0.7338], ["O", 0.342, 0.7718, 0.3862], ["Ba", 0.6141, 0.9897, 0.5571], ["Ba", 0.2213, 0.2867, 0.7789], ["Ba", 0.9326, 0.6562, 0.79], ["O", 0.9928, 0.845, 0.7161], ["O", 0.7176, 0.1147, 0.8443], ["O", 0.4774, 0.2216, 0.3788], ["O", 0.4943, 0.3281, 0.0679], ["O", 0.8038, 0.6344, 0.473], ["Ba", 0.5911, 0.2674, 0.8917], ["Ba", 0.3049, 0.2674, 0.0379], ["Ba", 0.3623, 0.8146, 0.5833], ["Ba", 0.76, 0.2997, 0.2376], ["Ba", 0.4223, 0.2414, 0.576], ["O", 0.7007, 0.4924, 0.2099], ["O", 0.5916, 0.9466, 0.7482], ["O", 0.6725, 0.392, 0.7439], ["O", 0.8065, 0.831, 0.2174], ["Ba", 0.3681, 0.9626, 0.0499], ["O", 0.2857, 0.5431, 0.0705], ["O", 0.5458, 0.8334, 0.441], ["O", 0.2558, 0.0898, 0.9323], ["Ba", 0.1437, 0.0672, 0.1991], ["Ba", 0.9953, 0.2404, 0.4333], ["Al", 0.7194, 0.5044, 0.8111], ["Ba", 0.328, 0.7201, 0.1373], ["O", 0.3913, 0.0328, 0.5757], ["O", 0.5083, 0.6614, 0.2757], ["O", 0.4639, 0.8759, 0.23], ["O", 0.9512, 0.142, 0.2529], ["O", 0.076, 0.3318, 0.912], ["O", 0.4293, 0.7614, 0.9792], ["Ba", 0.819, 0.0815, 0.0266], ["Ba", 0.0138, 0.2778, 0.1003], ["O", 0.1312, 0.6681, 0.7082], ["Ba", 0.9317, 0.5195, 0.3407], ["Ba", 0.3952, 0.0377, 0.7899], ["Ba", 0.1954, 0.4943, 0.5614], ["Ba", 0.8264, 0.5071, 0.0424], ["O", 0.6935, 0.0676, 0.1984], ["Ba", 0.5185, 0.5167, 0.0787], ["O", 0.8157, 0.285, 0.03], ["O", 0.3437, 0.1094, 0.1843]]}, "structure_after_r2scan": {"lattice_angstrom": [[12.948, -0.275, 0.324], [-0.275, 12.517, -0.621], [0.324, -0.621, 12.794]], "sites_fractional": [["Ba", 0.8396, 0.9644, 0.748], ["O", 0.9848, 0.7301, 0.3311], ["O", 0.1822, 0.045, 0.3911], ["Al", 0.4722, 0.7708, 0.3358], ["Ba", 0.1862, 0.0575, 0.5862], ["O", 0.8319, 0.3331, 0.3775], ["Ba", 0.7425, 0.4294, 0.553], ["O", 0.5224, 0.0602, 0.9538], ["Ba", 0.9894, 0.7672, 0.1349], ["O", 0.7023, 0.9177, 0.9209], ["Ba", 0.1447, 0.5213, 0.9797], ["Ba", 0.9146, 0.7826, 0.5166], ["Ba", 0.8262, 0.0027, 0.3059], ["O", 0.1728, 0.2846, 0.215], ["Ba", 0.8863, 0.2754, 0.8321], ["Ba", 0.3918, 0.0081, 0.3651], ["O", 0.1835, 0.853, 0.1349], ["Ba", 0.5321, 0.1534, 0.1917], ["Al", 0.1198, 0.8122, 0.6744], ["O", 0.3156, 0.4481, 0.4094], ["O", 0.7991, 0.9405, 0.5346], ["Ba", 0.5829, 0.7476, 0.8477], ["O", 0.0061, 0.6593, 0.959], ["O", 0.8387, 0.4795, 0.8356], ["Ba", 0.1579, 0.8318, 0.3538], ["O", 0.0181, 0.481, 0.1482], ["O", 0.0659, 0.4302, 0.4345], ["Al", 0.6257, 0.0122, 0.8685], ["Ba", 0.276, 0.2476, 0.3757], ["Ba", 0.4946, 0.4511, 0.3618], ["Ba", 0.1916, 0.4881, 0.27], ["Ba", 0.6387, 0.8726, 0.1104], ["O", 0.2186, 0.8912, 0.7451], ["O", 0.6177, 0.5276, 0.9088], ["Ba", 0.0965, 0.9641, 0.9006], ["O", 0.5519, 0.4661, 0.5448], ["O", 0.2488, 0.2641, 0.5922], ["Ba", 0.2874, 0.6946, 0.822], ["Ba", 0.7194, 0.69, 0.3037], ["Ba", 0.4765, 0.4821, 0.7462], ["O", 0.275, 0.4902, 0.7909], ["O", 0.4462, 0.6876, 0.7037], ["O", 0.96, 0.0821, 0.8648], ["Ba", 0.6105, 0.6674, 0.5707], ["O", 0.1303, 0.8533, 0.5473], ["O", 0.4246, 0.2537, 0.7949], ["O", 0.7088, 0.6088, 0.7247], ["O", 0.3385, 0.7669, 0.3739], ["Ba", 0.6135, 0.9817, 0.5635], ["Ba", 0.228, 0.2975, 0.7935], ["Ba", 0.9548, 0.6379, 0.7787], ["O", 0.9943, 0.8375, 0.7308], ["O", 0.7153, 0.1184, 0.8405], ["O", 0.4753, 0.2147, 0.3852], ["O", 0.5287, 0.3279, 0.116], ["O", 0.7854, 0.6179, 0.4703], ["Ba", 0.5946, 0.2748, 0.8976], ["Ba", 0.3268, 0.2729, 0.0704], ["Ba", 0.3548, 0.8085, 0.5756], ["Ba", 0.7367, 0.3232, 0.2091], ["Ba", 0.4505, 0.2475, 0.5833], ["O", 0.7277, 0.5181, 0.1921], ["O", 0.5762, 0.9455, 0.7506], ["O", 0.6658, 0.3775, 0.7357], ["O", 0.8037, 0.8321, 0.188], ["Ba", 0.3609, 0.9565, 0.0434], ["O", 0.3107, 0.5002, 0.1008], ["O", 0.5386, 0.8191, 0.4506], ["O", 0.2464, 0.0918, 0.9586], ["Ba", 0.1476, 0.0592, 0.192], ["Ba", 0.996, 0.2519, 0.3794], ["Al", 0.7114, 0.5001, 0.804], ["Ba", 0.3378, 0.7086, 0.1405], ["O", 0.3884, 0.032, 0.5771], ["O", 0.5186, 0.6487, 0.276], ["O", 0.4776, 0.8639, 0.2371], ["O", 0.9554, 0.1088, 0.1955], ["O", 0.0621, 0.3537, 0.9039], ["O", 0.4244, 0.7606, 0.9761], ["Ba", 0.8225, 0.0817, 0.0272], ["Ba", 0.0257, 0.2794, 0.0801], ["O", 0.1453, 0.6753, 0.6764], ["Ba", 0.9299, 0.5263, 0.3412], ["Ba", 0.3886, 0.0494, 0.7939], ["Ba", 0.2012, 0.4813, 0.5744], ["Ba", 0.86, 0.5114, 0.0329], ["O", 0.6975, 0.0562, 0.1901], ["Ba", 0.5384, 0.522, 0.0934], ["O", 0.8297, 0.2937, 0.0294], ["O", 0.3448, 0.1042, 0.1958]]}, "run_times": ["r²SCAN and HSE06 on the channel's crystal in our DFT code (8 atoms): 9 s on 16 vCPUs (AMD EPYC).", "melt and quench of the insulator on the channel with PET-MAD, 10 runs (224 atoms): 1,089 to 1,549 s each on 16 vCPUs (AMD EPYC).", "r²SCAN relaxation of the stack in our DFT code, 10 runs (224 atoms): 145 to 500 s each on 16 vCPUs (AMD EPYC, Intel Xeon).", "melt, quench and vibrations of the glass with PET-MAD, on its energy's gradient, 6 runs (90 atoms): 2,786 to 3,396 s each on 4 vCPUs (AMD EPYC).", "r²SCAN relaxation of the glass in our DFT code, 6 runs (90 atoms): 159 to 559 s each on 16 vCPUs (AMD EPYC).", "levels of the glass in our DFT code, once with HSE06 and twice with dielectric-dependent PBE0, 6 runs (90 atoms): 265 to 442 s each on 16 vCPUs (AMD EPYC)."]}